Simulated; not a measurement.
{"property": "adsorption energy", "adsorbate": "SiH2I2", "adsorbate_name": "diiodosilane", "adsorbate_formula": "H2I2Si", "surface": "bare NiAl(110)", "series": ["Adsorption of the disubstituted silanes, SiH2X2, on bare NiAl(110), changing the group X", "Adsorption of SiH2I2 on bare silicides and aluminides, changing the compound"], "definition": "The energy of the slab with one adsorbate, less those of the relaxed clean slab and the free adsorbate, so that a negative one means binding. It has no zero-point, thermal or spin–orbit term.", "method": "Plane-wave PAW DFT, with a dipole correction and Gaussian smearing of 0.2 eV, extrapolated to none. r²SCAN+rVV10 relaxed the slabs at a cutoff of 570 eV with a shifted 2×2 mesh, and their energies are single points with a Γ-centred 3×3 mesh. rev-vdW-DF2 and vdW-DF2 each relaxed the lowest structure and its references again, with no search of its own (so a looser form may be lower in it) and with the slab scaled to its own lattice, at 510 eV (570 for vdW-DF2). The free adsorbate is in a box, at Γ with 0.01 eV of smearing. The DFT code's cutoffs are the middle of a smooth edge, and its single points have its search for lower electronic states. The slab's runs have no spin.", "slab": "The slab was cut from the bulk crystal, with 4 atomic layers. The lowest 2 are held at the bulk's places. Its cell has 32 Ni and 32 Al, and one adsorbate on one side, which is 1.08 per nm².", "search": "The learned potential PET-MAD with D3 and another learned potential proposed poses from 208 starts and 48 further moves. DFT took a few steps in 9 trials, and went on to relax 3. The search was for the whole molecule, and didn't look for its reactions, whose products may lie much lower. Starts were put in contact, so a barrier may lie between the gas and a structure here.", "known_errors": "Against 16 measured energies of NH₃ and small organic molecules on Cu, Ag, Au and Pt, r²SCAN+rVV10 failed our check. It missed them by 0.22 eV on average (31% of their mean), always binding too strongly, and changes between like cases by 0.22 eV (42%). The other methods' errors in the energies were 11% in rev-vdW-DF2, 34% in vdW-DF2 and 55% in RPBE (4 cases). None of those adsorbates had Si. Against the RPA on its own structures, on Cu, Ru, Mo and TiN, r²SCAN+rVV10 bound molecules more strongly by 0.42 eV on average (44%, in 38 cases), and atoms and radicals by 0.45 eV (12%, in 17). rev-vdW-DF2 did so by 21% and 13%. In 70 random cases, two searches that were at least as thorough as this one differed by over 0.05 eV in five (by up to 1.2 eV, or about 50%), and in a sixth only one of them found a minimum with the molecule whole. So a lower structure is missed in a few per cent or more. In 25 cases, 1.3 to 2 times the area moved the energy by 0.02 eV on average (1%), and 0.19 at most. On ten metallic faces two more held layers moved CO's and O's energies by 0.06 eV on average (2%), and by 0.13 at most.", "doubts": ["Some of these results are doubtful; see the notes after them."], "adsorption_energy_eV": {"r²SCAN+rVV10": -2.18, "rev-vdW-DF2": -1.92, "vdW-DF2": null}, "why_null": {"vdW-DF2": "It didn't keep this form in that functional. It is split into SiH2 (bonded to the surface's Ni) and 2 × I (bonded to the surface's Al and Ni). Within the adsorbate 2 I–Si bonds opened."}, "agreement": "The 2 functionals agree on the sign. They span 0.26 eV, or 12% of r²SCAN+rVV10's value.", "in_r²SCAN+rVV10": {"geometry": {"about": "A bond here is a distance within 0.4 Å of the sum of two covalent radii, or 0.3 Å with H.", "binding": "Its Si is bonded to 2 Ni of the surface; 2 of its I are each bonded to 2 Ni of the surface.", "bonds_to_the_surface": {"adsorbate Si (which had bonds to 2 H and 2 I) to surface Ni": {"ang": [2.29, 2.29], "bond_index_ICOBI": [0.35, 0.35]}, "adsorbate I (which had bonds to 1 Si) to surface Ni": {"ang": [2.64, 2.64, 2.73, 2.73], "bond_index_ICOBI": [0.18, 0.18, 0.15, 0.15]}}, "height_of_its_lowest_Si_over_the_outermost_Al_and_Ni_ang": 1.96, "its_most_changed_bonds_free_and_adsorbed_ang": {"I–Si": [[2.435, 3.014], [2.435, 3.014]], "Si–H": [[1.475, 1.493], [1.475, 1.493]]}, "largest_move_in_the_slab_but_for_H_ang": {"Ni": 0.21}, "shortest_distance_to_its_periodic_images_ang": 5.43}, "parts_of_the_energy_eV": {"straining_the_slab": 0.59, "straining_the_adsorbate": 3.66, "between_its_periodic_images_without_the_slab": -0.02, "joining_the_two_in_those_shapes": -6.41}, "rVV10's_term_within_the_whole_eV": -0.61, "bader_charges_e": {"net_on_the_adsorbate's_atoms": -0.58, "at_its_closest_bonds_before_and_after": {"adsorbate Si (which had bonds to 2 H and 2 I)": [2.51, 1.56], "adsorbate I (which had bonds to 1 Si)": [-0.59, -0.39], "surface Ni": [-1.8, -1.32]}}, "dipole_of_the_free_adsorbate_debye": 0.78, "work_function_clean_and_covered_eV": [4.87, 4.27], "d_band_centre_of_the_clean_site_from_the_fermi_level_eV": {"Ni": -1.65}, "vibrations": {"about": "Harmonic and unscaled. The slab is fixed but for atoms bonded to the adsorbate (unless 6.5 or more times as heavy as their partner), so some modes are partly the slab's. The zero-point change is with all of it fixed. The adsorbed list has only modes with over 12% of their kinetic energy on the adsorbate, so it may lack the I–Ni stretching against the surface, in which mostly the slab's lighter atom moves. Modes against the surface are rough, and those under 100 cm⁻¹ aren't listed.", "free_per_cm": [2261, 2242, 929, 792, 664, 497, 395, 326], "adsorbed_per_cm": [2144, 2140, 936, 684, 581, 450, 330, 233, 125, 123, 119], "change_of_zero_point_energy_on_adsorption_eV": -0.02}, "other_relaxed_structures": [{"binding": "Its Si is bonded to 2 Ni of the surface; 2 of its H are each bonded to 1 Ni of the surface.", "closest_bonds": ["adsorbate Si (which had bonds to 2 H and 2 I) to surface Ni, 2.25 Å", "adsorbate Si (which had bonds to 2 H and 2 I) to surface Ni, 2.25 Å"], "energy_from_the_same_zero_eV": -1.58}, {"binding": "It is split into H2ISi (bonded to the surface's Ni) and I (bonded to the surface's Al and Ni). Within the adsorbate 1 I–Si bond opened.", "energy_from_the_same_zero_eV": -2.0}], "structure": {"about": "In Å, from the slab's nearest atom, with z along the outward normal.", "cell_ang": [[11.43, 0.0, 0.0], [-5.715, 8.082, 0.0], [0.0, 0.0, 27.0]], "adsorbate": ["Si -1.34 0.00 1.86", "H -1.35 1.18 2.78", "H -1.33 -1.18 2.78", "I -4.33 0.01 2.17", "I 1.66 -0.02 2.17"], "nearest_atoms_of_the_slab": ["Ni 0.00 0.00 0.00", "Ni -2.67 0.00 0.00", "Ni 2.95 0.00 -0.13", "Ni -5.63 0.00 -0.13", "Al -1.33 2.13 -0.05", "Al -1.34 -2.13 -0.05", "Al 1.51 -2.11 -0.06", "Al -4.19 2.10 -0.06", "Al -4.19 -2.11 -0.07", "Al 1.51 2.10 -0.07"]}}, "as_the_other_functionals_relaxed_it": {"rev-vdW-DF2": {"lattice_longer_by_percent": 0.8, "bond_from_its_Si_to_Ni_ang": 2.31}}, "orbital_levels_from_the_vacuum_eV": {"about": "An empty level within 1.2 eV of the vacuum is left out.", "r²SCAN+rVV10": {"free_adsorbate": {"highest_filled": -6.93, "lowest_empty": -2.03}}}, "notes_on_the_results": {"doubts": ["It counts as whole, but has 2 I–Si bonds stretched by over 18%, and so has gone part of the way to a reaction."]}, "runs_below": "They are those on the slab with its adsorbate, and any that ran out of memory. The references' had like inputs, and are left out with their warnings. The first steps were stopped after six on purpose, which the DFT code can call a failure.", "run_times": ["relaxations with a learned potential, and not DFT (69 atoms): 18 s on one shared H100.", "search for poses with the learned potential PET-MAD-S 1.6.0 and D3 (69 atoms): 705 s on 16 vCPUs (AMD EPYC).", "r²SCAN+rVV10 first steps from several poses in the DFT code, 3 runs (69 atoms): 138 to 592 s each on 8 vCPUs (AMD EPYC, Intel Xeon).", "r²SCAN+rVV10 forces at displaced structures, for vibrations, in the DFT code (69 atoms): 2,818 s on 8 vCPUs (Intel Xeon).", "r²SCAN+rVV10 single point, 3 runs (69 atoms): 348 to 1,027 s each on 8 vCPUs (AMD EPYC, Intel Xeon).", "rev-vdW-DF2 relaxation (69 atoms): 76 s on 8 vCPUs (AMD EPYC).", "rev-vdW-DF2 single point (69 atoms): 92 s on 8 vCPUs (AMD EPYC).", "vdW-DF2 relaxation (69 atoms): 318 s on 8 vCPUs (Intel Xeon).", "vdW-DF2 single point (69 atoms): 150 s on 8 vCPUs (Intel Xeon)."]}